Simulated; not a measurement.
{"subject": "A step of wet etching: the Si–N bond of Si(OSiH₃)₃–NHSiH₃, attacked in water by H₃O⁺ (hydrolysis), with 3 further water molecules", "context": "The cluster is a free molecule that stands for one site of silicon oxynitride, with no lattice to hold it. The etchant is met in acid baths. Clusters and etchants are crossed systematically, so this needn't be a workable etch, and one step's rate isn't a film's etch rate.", "cluster_smiles": "[SiH3]O[Si:1](O[SiH3])(O[SiH3])[NH:2][SiH3]", "etchant_smiles": "[OH3+:3]", "numbered_atoms": "1 is the centre, 2 leaves it, and 3 or an atom like it attacks. Protons on N, O, S and halogens are free to move, so the names are of the starting forms.", "total_charge": 1, "method": {"search": "A learned potential (OrbMol-v2), with a correction for the solvent that we fitted to DFT, searched at random for the complexes, intermediates and saddles, with protons passing directly or by way of the other molecules. It kept only paths on which the named etchant breaks the named bond, though a water may bind the centre too, and which leave the cluster's other bonds whole. So an attack by another of the molecules, on another bond or on a capping group may be faster. Most of that search ran on a quicker network that we taught to copy the potential, which then refined the lowest. All structures are closed shells, so no path by way of radicals, or of the solid's own electrons and holes, was searched.", "structures_and_vibrations": "B3LYP-D4 in PySCF, in a C-PCM continuum of water with SMD's radii (but at least 2 Å for metals), then converged the lowest candidates, followed each saddle downhill to both its ends by relaxations in short steps, and gave the vibrations, by differences of its forces. Its basis is def2-SVP on H to F, and def2-TZVP on heavier atoms without the main groups' f functions, with diffuse functions on N, chalcogens and halogens. Every structure, vibration and energy here is from DFT or beyond. ", "energies": "Final energies are single points by PySCF, in the def2-TZVPD basis with density fitting, in SMD's continuum of water at 25 °C, with SMD18's radii for Br and I and at least 2 Å for each metal. Elements past Kr have def2's scalar-relativistic core potentials, and there is no other relativity, no spin–orbit coupling and no counterpoise correction. The second continuum is C-PCM, with 1.2 times the van der Waals radii (1.32 Å for H, and at least 2.4 Å for metals) and no surface tensions. The values in a vacuum are on the same structures. There most ions with two or more negative charges don't bind their last electrons, which only the basis holds in. CCSD(T) is a composite estimate of its basis limit in a vacuum, with ωB97M-V's solvation energy added: Hartree–Fock in quadruple zeta, MP2's correlation extrapolated from triple and quadruple zeta (both by PySCF), and Psi4's DLPNO-CCSD(T) less its local MP2 in triple zeta, with its normal cut-offs, but for a tight one on pairs and looser ones on triples. The bases are jun-cc-pV(n+d)Z for H, B to F and Al to Cl, cc-pwCVnZ for the d block, and aug-cc-pwCVnZ less its highest diffuse shell for the heavier p block, with core potentials from Cu on. The d block's outer cores and the heavier p block's d shells are correlated, and other cores are frozen. On 14 small reactions of ours, the local approximation was 0.014 eV (0.6% of their mean size) from canonical CCSD(T) on average, and at most 0.04 eV (3%), and bound every complex a little too weakly.", "charges_and_bond_orders": "Charges, Wiberg's bond orders (both in intrinsic atomic orbitals) and frontier levels are ωB97M-V's in SMD. Atoms are numbered by their lines in that point's own structure, and angles are in degrees.", "free_energies": "A free energy adds to each method's energy the zero-point and thermal terms of a rigid rotor and harmonic oscillator, with Grimme's free-rotor entropy for soft modes, at 1 mol/L. Each state is the lowest arrangement that was found for it, with no symmetry number or entropy of conformers, so values are for one bond. Changes of conformer and of hydrogen bonds, the moves of protons away from an intermediate's centre or within the reactants' and products' complexes, and a metal's uptake of water are all taken to be fast.", "barriers_and_rates": "The barrier is the largest rise in free energy along the path, from the separate reactants, their complex, or any intermediate that is reached before that rise's top. B3LYP-D4, with estimated thermal terms, judges which minima off the path are so reached. But where such a minimum seemed deep enough to raise the barrier, and its way in lay within about 30 kJ/mol of that top, ωB97M-V at 25 °C settles it for all methods. Every method's barrier is along the path that is lowest by ωB97M-V, which needn't be its own lowest. Rates are Eyring's, with no tunnelling or recrossing. The continuum is that of pure water at 25 °C at every temperature, which is a rough stand-in for a hot or concentrated bath, and its own entropy is counted in the energy. Bringing molecules together costs a gas's entropy here, so a barrier from the separate reactants probably grows too fast with temperature, by roughly 15 kJ/mol in 100 K, and these rates give no reliable activation energy."}, "known_errors": "These calculations missed their check against measurements, in every method. On 31 measured rates of molecules in water, ωB97M-V's barriers are 13 kJ/mol (17%) off on average, which is over a hundredfold in rate. It orders 49 of 53 clearly different pairs of molecules' rates rightly, but its differences are about as far off as the measured ones are large. Against 19 etch rates of Si, Ge and their compounds, each taken as one site's barrier, it's 27 kJ/mol (30%) off, and orders only 16 of 21 clear pairs rightly, so it doesn't predict selectivities. Its 22 activation energies are 30 kJ/mol (51%) too low on average. No molecule tested an oxidation, fluoride's attack on Si, or any bond of Si or Ge but Si–O, and nothing tested HfO₂, ZrO₂, a low-k film or any III–V compound but AlN. For Si–N bonds, ωB97M-V's barriers are 38 kJ/mol (40%) too low on average against six etch rates of silicon nitride, and they wrongly make it faster than silica in dilute HF. Water's own path also runs in such a bath, so a barrier above water's doesn't mean that this etchant slows the step. In our own tests, three new searches in place of the one, with an earlier and less thorough way of following them up, moved 102 barriers by 4 kJ/mol (6%) on average, 13 of them by over 10, and by at most 26. Converging and vibrating the structures again in a triple-zeta basis on every atom moved 21 smaller cases' barriers by 1.2 kJ/mol (1.4%) on average, and by at most 4. The forces leave out the grid's response. Adding it, on a finer grid, moved 34 structures' free energies by 0.3 kJ/mol on average (0.4% of a typical barrier), and by at most 3.", "separate_reactants": {"about": "The zero of every level is the cluster alone at 1 mol/L, and the etchant together with its waters at 1 mol/L, each in the continuum.", "cluster": {"centre": "Si3", "centre's_charge": 1.9, "centre's_neighbours": [{"atoms": "Si3–N2", "group": "NH(Si), which leaves", "length_ang": 1.697, "bond_order": 0.79, "charge": -1.2, "hydrogen_bonds_accepted": 0}, {"atoms": "Si3–O4", "group": "O(Si)", "length_ang": 1.627, "bond_order": 0.72, "charge": -1.01, "hydrogen_bonds_accepted": 0, "angle_from_the_leaving_atom": 106}, {"atoms": "Si3–O6", "group": "O(Si)", "length_ang": 1.635, "bond_order": 0.71, "charge": -1.01, "hydrogen_bonds_accepted": 0, "angle_from_the_leaving_atom": 114}, {"atoms": "Si3–O8", "group": "O(Si)", "length_ang": 1.626, "bond_order": 0.73, "charge": -1.01, "hydrogen_bonds_accepted": 0, "angle_from_the_leaving_atom": 112}], "highest_filled_eV": -9.997, "lowest_empty_eV": 0.778}, "etchant_with_its_waters": {"molecules": "H₃O⁺ + 3 H₂O", "highest_filled_eV": -12.24, "imaginary_modes_counted_as_real_per_cm": ["30i"]}}, "mechanism": "associative: the centre takes a new group, and the bond breaks afterwards", "lowest_path_found": [{"point": "the reactants' complex", "molecules": "Si₅H₁₃NO₃ + H₃O⁺ + 3 H₂O", "free_energy_at_25_C_kJ_per_mol": {"ωB97M-V": 37.3, "PBE0-D3(BJ)": 31.2, "r²SCAN-D4": 34.2, "LC-ωPBE-D3(BJ)": 36.3, "ωB97M-V in C-PCM": 43.6}, "energy_without_thermal_terms_by_ωB97M-V_kJ_per_mol": -34.3, "centre": "Si3", "centre's_charge": 1.88, "centre's_neighbours": [{"atoms": "Si3–N8", "group": "NH(Si), which leaves", "length_ang": 1.69, "bond_order": 0.81, "charge": -1.2, "hydrogen_bonds_accepted": 0}, {"atoms": "Si3–O2", "group": "O(Si)", "length_ang": 1.64, "bond_order": 0.7, "charge": -1.0, "hydrogen_bonds_accepted": 1, "angle_from_the_leaving_atom": 113}, {"atoms": "Si3–O4", "group": "O(Si)", "length_ang": 1.621, "bond_order": 0.74, "charge": -1.0, "hydrogen_bonds_accepted": 0, "angle_from_the_leaving_atom": 112}, {"atoms": "Si3–O6", "group": "O(Si)", "length_ang": 1.641, "bond_order": 0.7, "charge": -1.0, "hydrogen_bonds_accepted": 1, "angle_from_the_leaving_atom": 109}]}, {"point": "saddle 1", "what": "Between the two ends of its descents, Si3–O11 forms.", "unstable_mode_per_cm": "115i", "that_mode_mostly_changes": ["Si3–O11"], "free_energy_at_25_C_kJ_per_mol": {"ωB97M-V": 53.1, "PBE0-D3(BJ)": 59.5, "r²SCAN-D4": 58.0, "LC-ωPBE-D3(BJ)": 54.5, "ωB97M-V in C-PCM": 46.5}, "energy_without_thermal_terms_by_ωB97M-V_kJ_per_mol": -25.4, "centre": "Si3", "centre's_charge": 1.89, "centre's_neighbours": [{"atoms": "Si3–N8", "group": "NH₂(Si), which leaves", "length_ang": 1.86, "bond_order": 0.52, "charge": -0.95, "hydrogen_bonds_accepted": 0}, {"atoms": "Si3–O2", "group": "O(Si)", "length_ang": 1.612, "bond_order": 0.74, "charge": -1.0, "hydrogen_bonds_accepted": 0, "angle_from_the_leaving_atom": 95}, {"atoms": "Si3–O4", "group": "O(Si)", "length_ang": 1.602, "bond_order": 0.77, "charge": -1.0, "hydrogen_bonds_accepted": 0, "angle_from_the_leaving_atom": 97}, {"atoms": "Si3–O6", "group": "O(Si)", "length_ang": 1.611, "bond_order": 0.76, "charge": -1.0, "hydrogen_bonds_accepted": 0, "angle_from_the_leaving_atom": 99}, {"atoms": "Si3–O11", "group": "OH₂", "length_ang": 2.381, "bond_order": 0.18, "charge": -0.74, "hydrogen_bonds_accepted": 0, "angle_from_the_leaving_atom": 176}]}, {"point": "intermediate 1", "what": "an adduct", "molecules": "Si₅H₁₆NO₄⁺ + 3 H₂O", "free_energy_at_25_C_kJ_per_mol": {"ωB97M-V": 37.8, "PBE0-D3(BJ)": 37.9, "r²SCAN-D4": 37.0, "LC-ωPBE-D3(BJ)": 35.4, "ωB97M-V in C-PCM": 34.6}, "energy_without_thermal_terms_by_ωB97M-V_kJ_per_mol": -42.8, "centre": "Si3", "centre's_charge": 1.87, "centre's_neighbours": [{"atoms": "Si3–N8", "group": "NH₂(Si), which leaves", "length_ang": 1.968, "bond_order": 0.43, "charge": -0.93, "hydrogen_bonds_accepted": 0}, {"atoms": "Si3–O2", "group": "O(Si)", "length_ang": 1.642, "bond_order": 0.7, "charge": -1.01, "hydrogen_bonds_accepted": 0, "angle_from_the_leaving_atom": 88}, {"atoms": "Si3–O4", "group": "O(Si)", "length_ang": 1.631, "bond_order": 0.72, "charge": -1.01, "hydrogen_bonds_accepted": 0, "angle_from_the_leaving_atom": 90}, {"atoms": "Si3–O6", "group": "O(Si)", "length_ang": 1.634, "bond_order": 0.71, "charge": -1.01, "hydrogen_bonds_accepted": 0, "angle_from_the_leaving_atom": 89}, {"atoms": "Si3–O10", "group": "OH₂", "length_ang": 1.866, "bond_order": 0.44, "charge": -0.71, "hydrogen_bonds_accepted": 0, "angle_from_the_leaving_atom": 177}]}, {"point": "saddle 2", "what": "Between the two ends of its descents, Si3–N8 breaks and H30 moves from O11 to O10.", "unstable_mode_per_cm": "164i", "that_mode_mostly_changes": ["Si3–N8"], "free_energy_at_25_C_kJ_per_mol": {"ωB97M-V": 52.4, "PBE0-D3(BJ)": 52.7, "r²SCAN-D4": 51.4, "LC-ωPBE-D3(BJ)": 51.1, "ωB97M-V in C-PCM": 54.4}, "energy_without_thermal_terms_by_ωB97M-V_kJ_per_mol": -20.3, "centre": "Si3", "centre's_charge": 1.92, "centre's_neighbours": [{"atoms": "Si3–N8", "group": "NH₂(Si), which leaves", "length_ang": 2.519, "bond_order": 0.18, "charge": -0.98, "hydrogen_bonds_accepted": 0}, {"atoms": "Si3–O2", "group": "O(Si)", "length_ang": 1.604, "bond_order": 0.76, "charge": -1.0, "hydrogen_bonds_accepted": 0, "angle_from_the_leaving_atom": 83}, {"atoms": "Si3–O4", "group": "O(Si)", "length_ang": 1.596, "bond_order": 0.77, "charge": -1.0, "hydrogen_bonds_accepted": 0, "angle_from_the_leaving_atom": 82}, {"atoms": "Si3–O6", "group": "O(Si)", "length_ang": 1.631, "bond_order": 0.71, "charge": -1.0, "hydrogen_bonds_accepted": 1, "angle_from_the_leaving_atom": 82}, {"atoms": "Si3–O11", "group": "OH₂", "length_ang": 1.75, "bond_order": 0.53, "charge": -0.72, "hydrogen_bonds_accepted": 0, "angle_from_the_leaving_atom": 178}], "other_changing_bonds": [{"atoms": "O10–H30", "length_ang": 1.479, "bond_order": 0.22}, {"atoms": "O11–H30", "length_ang": 1.045, "bond_order": 0.61}], "other_imaginary_modes_counted_as_real_per_cm": ["26i"]}, {"point": "the products' complex", "molecules": "Si₄H₁₀O₄ + SiH₆N⁺ + 3 H₂O", "free_energy_at_25_C_kJ_per_mol": {"ωB97M-V": -22.2, "PBE0-D3(BJ)": -25.3, "r²SCAN-D4": -25.2, "LC-ωPBE-D3(BJ)": -21.7, "ωB97M-V in C-PCM": -31.1}, "energy_without_thermal_terms_by_ωB97M-V_kJ_per_mol": -92.9, "centre": "Si3", "centre's_charge": 1.93, "centre's_neighbours": [{"atoms": "Si3–N8", "group": "NH₃(Si), which leaves", "length_ang": 3.692, "bond_order": 0, "charge": -0.79, "hydrogen_bonds_accepted": 0}, {"atoms": "Si3–O2", "group": "O(Si)", "length_ang": 1.618, "bond_order": 0.74, "charge": -1.01, "hydrogen_bonds_accepted": 0}, {"atoms": "Si3–O4", "group": "O(Si)", "length_ang": 1.616, "bond_order": 0.74, "charge": -1.01, "hydrogen_bonds_accepted": 0}, {"atoms": "Si3–O6", "group": "O(Si)", "length_ang": 1.639, "bond_order": 0.7, "charge": -1.01, "hydrogen_bonds_accepted": 1}, {"atoms": "Si3–O10", "group": "OH", "length_ang": 1.623, "bond_order": 0.77, "charge": -0.91, "hydrogen_bonds_accepted": 1}], "imaginary_modes_counted_as_real_per_cm": ["12i"]}], "barrier": {"at_25_C_kJ_per_mol": {"ωB97M-V": 53.1, "PBE0-D3(BJ)": 59.5, "r²SCAN-D4": 58.0, "LC-ωPBE-D3(BJ)": 54.5, "ωB97M-V in C-PCM": 54.4}, "range_over_the_methods_kJ_per_mol": 6.4, "that_range_as_percent_of_ωB97M-V's_barrier": 12, "by_ωB97M-V_it_runs": "from the separate reactants to saddle 1", "its_parts_by_ωB97M-V_kJ_per_mol": {"energy_in_a_vacuum": -75.2, "the_continuum": 49.7, "zero_point_energy": 17.6, "thermal_enthalpy": -3.4, "minus_T_times_entropy": 64.5}, "the_same_rise_by_the_structures'_B3LYP-D4_kJ_per_mol": 54.0}, "rates": [{"celsius": 25, "barrier_by_ωB97M-V_kJ_per_mol": 53.1, "log10_of_the_rate_per_second_with_1_mol_per_L_of_etchant": {"ωB97M-V": 3.5, "PBE0-D3(BJ)": 2.4, "r²SCAN-D4": 2.6, "LC-ωPBE-D3(BJ)": 3.2, "ωB97M-V in C-PCM": 3.3}, "log10_of_the_dilute_rate_constant_from_the_separate_reactants_by_ωB97M-V_L_per_mol_s": 3.5}, {"celsius": 80, "barrier_by_ωB97M-V_kJ_per_mol": 64.3, "log10_of_the_rate_per_second_with_1_mol_per_L_of_etchant": {"ωB97M-V": 3.4, "PBE0-D3(BJ)": 2.4, "r²SCAN-D4": 2.6, "LC-ωPBE-D3(BJ)": 3.2, "ωB97M-V in C-PCM": 3.2}}, {"celsius": 160, "barrier_by_ωB97M-V_kJ_per_mol": 80.2, "log10_of_the_rate_per_second_with_1_mol_per_L_of_etchant": {"ωB97M-V": 3.3, "PBE0-D3(BJ)": 2.5, "r²SCAN-D4": 2.7, "LC-ωPBE-D3(BJ)": 3.1, "ωB97M-V in C-PCM": 3.1}}], "another_path": {"mechanism": "associative: the centre takes a new group, and the bond breaks afterwards", "points": ["the reactants' complex", "saddle 1", "intermediate 1", {"point": "saddle 3", "what": "Between the two ends of its descents, H34 moves from O13 to O10.", "unstable_mode_per_cm": "441i", "that_mode_mostly_changes": ["O13–H34", "O10–H34"], "free_energy_at_25_C_kJ_per_mol": {"ωB97M-V": 48.7, "PBE0-D3(BJ)": 44.9, "r²SCAN-D4": 42.1, "LC-ωPBE-D3(BJ)": 43.0, "ωB97M-V in C-PCM": 50.6}, "energy_without_thermal_terms_by_ωB97M-V_kJ_per_mol": -27.6, "centre": "Si3", "centre's_charge": 1.86, "centre's_neighbours": [{"atoms": "Si3–N8", "group": "NH₂(Si), which leaves", "length_ang": 1.997, "bond_order": 0.41, "charge": -0.93, "hydrogen_bonds_accepted": 0}, {"atoms": "Si3–O2", "group": "O(Si)", "length_ang": 1.635, "bond_order": 0.72, "charge": -1.0, "hydrogen_bonds_accepted": 0, "angle_from_the_leaving_atom": 87}, {"atoms": "Si3–O4", "group": "O(Si)", "length_ang": 1.645, "bond_order": 0.7, "charge": -1.01, "hydrogen_bonds_accepted": 0, "angle_from_the_leaving_atom": 87}, {"atoms": "Si3–O6", "group": "O(Si)", "length_ang": 1.659, "bond_order": 0.66, "charge": -1.0, "hydrogen_bonds_accepted": 1, "angle_from_the_leaving_atom": 88}, {"atoms": "Si3–O13", "group": "OH", "length_ang": 1.806, "bond_order": 0.5, "charge": -0.77, "hydrogen_bonds_accepted": 1, "angle_from_the_leaving_atom": 177}], "other_changing_bonds": [{"atoms": "O10–H34", "length_ang": 1.167, "bond_order": 0.46}, {"atoms": "O13–H34", "length_ang": 1.251, "bond_order": 0.38}]}, {"point": "intermediate 2", "what": "an adduct", "molecules": "Si₅H₁₅NO₄ + H₃O⁺ + 2 H₂O", "free_energy_at_25_C_kJ_per_mol": {"ωB97M-V": 47.7, "PBE0-D3(BJ)": 43.9, "r²SCAN-D4": 41.3, "LC-ωPBE-D3(BJ)": 42.0, "ωB97M-V in C-PCM": 56.7}, "energy_without_thermal_terms_by_ωB97M-V_kJ_per_mol": -41.8, "centre": "Si3", "centre's_charge": 1.85, "centre's_neighbours": [{"atoms": "Si3–N8", "group": "NH₂(Si), which leaves", "length_ang": 2.033, "bond_order": 0.39, "charge": -0.93, "hydrogen_bonds_accepted": 0}, {"atoms": "Si3–O2", "group": "O(Si)", "length_ang": 1.657, "bond_order": 0.67, "charge": -1.01, "hydrogen_bonds_accepted": 0, "angle_from_the_leaving_atom": 85}, {"atoms": "Si3–O4", "group": "O(Si)", "length_ang": 1.744, "bond_order": 0.56, "charge": -1.0, "hydrogen_bonds_accepted": 1, "angle_from_the_leaving_atom": 177}, {"atoms": "Si3–O6", "group": "O(Si)", "length_ang": 1.645, "bond_order": 0.68, "charge": -1.01, "hydrogen_bonds_accepted": 0, "angle_from_the_leaving_atom": 89}, {"atoms": "Si3–O11", "group": "OH", "length_ang": 1.677, "bond_order": 0.7, "charge": -0.87, "hydrogen_bonds_accepted": 1, "angle_from_the_leaving_atom": 84}]}, {"point": "saddle 4", "what": "Between the two ends of its descents, Si3–N8 breaks.", "unstable_mode_per_cm": "138i", "that_mode_mostly_changes": ["Si3–N8"], "free_energy_at_25_C_kJ_per_mol": {"ωB97M-V": 51.2, "PBE0-D3(BJ)": 50.0, "r²SCAN-D4": 46.9, "LC-ωPBE-D3(BJ)": 50.2, "ωB97M-V in C-PCM": 59.5}, "energy_without_thermal_terms_by_ωB97M-V_kJ_per_mol": -30.1, "centre": "Si3", "centre's_charge": 1.89, "centre's_neighbours": [{"atoms": "Si3–N8", "group": "NH₂(Si), which leaves", "length_ang": 2.491, "bond_order": 0.18, "charge": -0.97, "hydrogen_bonds_accepted": 0}, {"atoms": "Si3–O2", "group": "O(Si)", "length_ang": 1.626, "bond_order": 0.72, "charge": -1.0, "hydrogen_bonds_accepted": 0, "angle_from_the_leaving_atom": 80}, {"atoms": "Si3–O4", "group": "O(Si)", "length_ang": 1.687, "bond_order": 0.63, "charge": -1.0, "hydrogen_bonds_accepted": 1, "angle_from_the_leaving_atom": 176}, {"atoms": "Si3–O6", "group": "O(Si)", "length_ang": 1.621, "bond_order": 0.73, "charge": -1.0, "hydrogen_bonds_accepted": 0, "angle_from_the_leaving_atom": 82}, {"atoms": "Si3–O11", "group": "OH", "length_ang": 1.655, "bond_order": 0.72, "charge": -0.86, "hydrogen_bonds_accepted": 1, "angle_from_the_leaving_atom": 77}]}, "the products' complex"], "barrier_at_25_C_kJ_per_mol": {"ωB97M-V": 53.1, "PBE0-D3(BJ)": 59.5, "r²SCAN-D4": 58.0, "LC-ωPBE-D3(BJ)": 54.5, "ωB97M-V in C-PCM": 59.5}}, "net_reaction": {"about": "That bond's reaction with the neutral reagent, between separate molecules in the continuum with no explicit water, each at 1 mol/L but for water, which is pure. Against eight measured equilibria, ωB97M-V's net reactions are 28 kJ/mol (109%) too favourable for the four in which HF replaces a borate's OH, and 6 (47%) off on average for the rest.", "smiles": "O + [SiH3]N[Si](O[SiH3])(O[SiH3])O[SiH3] >> N[SiH3] + O[Si](O[SiH3])(O[SiH3])O[SiH3]", "free_energy_at_25_C_kJ_per_mol": {"ωB97M-V": -34.3, "PBE0-D3(BJ)": -31.2, "r²SCAN-D4": -37.1, "LC-ωPBE-D3(BJ)": -28.9, "CCSD(T)": -34.4, "ωB97M-V in C-PCM": -38.7}, "energy_without_thermal_terms_by_ωB97M-V_kJ_per_mol": -17.4}, "starts_in_the_search": 10115, "series": ["Si–NHSiH₃, with NH₂ or OSiH₃ on the centre, in which what changes is the number of OSiH₃ groups on the centre", "Si(OSiH₃)₃–NHSiH₃ with each etchant"], "structures_ang": {"the separate cluster": ["Si -1.515 -2.627 -0.269", "N -1.395 -1.097 0.542", "Si -0.470 0.241 0.056", "O 0.039 -0.096 -1.452", "Si 1.338 -0.160 -2.464", "O 0.831 0.514 1.007", "Si 1.923 -0.288 1.950", "O -1.337 1.615 0.076", "Si -1.200 3.212 0.478", "H -2.203 -3.566 0.648", "H -2.288 -2.540 -1.535", "H -0.168 -3.153 -0.604", "H -1.940 -1.002 1.400", "H 2.587 -0.250 -1.671", "H 1.365 1.059 -3.306", "H 1.194 -1.359 -3.321", "H 3.128 0.563 2.068", "H 1.342 -0.527 3.292", "H 2.277 -1.586 1.326", "H -1.020 3.349 1.943", "H -0.039 3.812 -0.222", "H -2.448 3.885 0.057"], "the reactants' complex": ["Si 1.564 2.909 -0.145", "O 1.121 1.304 -0.105", "Si 0.074 0.394 0.770", "O 0.131 0.960 2.288", "Si -0.093 0.696 3.900", "O -1.412 0.658 0.125", "Si -2.976 0.259 0.537", "N 0.432 -1.256 0.698", "Si 1.651 -2.158 1.536", "O 2.343 -0.393 -2.029", "O -1.069 -2.575 -1.587", "O 0.061 -0.795 -3.111", "O -1.109 1.428 -2.601", "H 2.263 3.128 -1.429", "H 0.353 3.758 -0.057", "H 2.468 3.199 0.991", "H -1.219 1.536 4.367", "H -0.401 -0.735 4.133", "H 1.148 1.070 4.615", "H -3.049 0.039 2.001", "H -3.845 1.383 0.130", "H -3.363 -0.974 -0.185", "H -0.068 -1.771 -0.039", "H 1.070 -3.364 2.176", "H 2.226 -1.271 2.576", "H 2.739 -2.604 0.628", "H 2.955 0.104 -2.594", "H 1.005 -0.658 -2.721", "H 2.084 0.225 -1.313", "H -0.937 -3.494 -1.869", "H -2.030 -2.469 -1.494", "H -0.444 0.088 -2.962", "H -0.398 -1.504 -2.548", "H -1.309 1.321 -1.648", "H -1.966 1.562 -3.035"], "saddle 1": ["Si -1.733 1.150 1.803", "O -0.635 0.843 0.606", "Si -0.219 0.048 -0.733", "O 0.839 -1.152 -0.639", "Si 1.489 -2.647 -0.855", "O -1.256 0.042 -1.965", "Si -2.828 -0.001 -2.473", "N 0.951 1.352 -1.357", "Si 0.360 3.076 -1.325", "O 2.967 0.912 0.603", "O -1.717 -1.548 0.204", "O 1.724 -0.524 2.692", "O -0.152 -2.460 2.178", "H -1.664 0.101 2.843", "H -1.366 2.460 2.385", "H -3.095 1.216 1.230", "H 2.444 -2.900 0.245", "H 2.202 -2.665 -2.154", "H 0.421 -3.672 -0.860", "H -3.669 0.803 -1.558", "H -3.301 -1.404 -2.497", "H -2.864 0.569 -3.837", "H 1.800 1.277 -0.749", "H 1.133 3.806 -2.349", "H -1.080 3.053 -1.639", "H 0.630 3.579 0.033", "H 2.128 -0.017 1.952", "H 1.273 1.098 -2.301", "H 3.397 1.706 0.960", "H 3.698 0.367 0.268", "H -1.216 -1.946 0.969", "H 1.372 0.150 3.292", "H 0.512 -1.750 2.366", "H -0.596 -2.624 3.023", "H -1.951 -2.300 -0.362"], "intermediate 1": ["Si 2.619 0.456 -1.909", "O 2.066 0.245 -0.367", "Si 0.729 -0.221 0.466", "O -0.025 0.874 1.411", "Si -1.360 1.537 2.095", "O 0.184 -1.761 0.427", "Si -0.155 -3.169 -0.345", "N 1.909 -0.697 1.968", "Si 3.422 -1.590 1.534", "O -0.334 0.185 -1.012", "O -3.633 2.012 -1.132", "O -2.793 -0.631 -1.080", "O -0.967 2.632 -1.573", "H 2.305 -0.738 -2.729", "H 4.085 0.633 -1.819", "H 2.006 1.658 -2.519", "H -1.433 2.969 1.721", "H -2.580 0.835 1.633", "H -1.250 1.416 3.569", "H -1.535 -3.580 0.005", "H -0.041 -2.989 -1.812", "H 0.801 -4.208 0.103", "H 2.157 0.171 2.459", "H 3.125 -2.462 0.383", "H 4.451 -0.582 1.218", "H 3.814 -2.396 2.711", "H 1.351 -1.228 2.647", "H -1.271 -0.210 -1.020", "H -0.476 1.169 -1.227", "H -4.270 2.277 -1.815", "H -4.011 2.332 -0.297", "H -3.087 -1.057 -0.260", "H -3.218 0.259 -1.077", "H -1.936 2.554 -1.404", "H -0.648 3.305 -0.951"], "saddle 2": ["Si 2.339 -0.667 2.681", "O 1.162 -0.101 1.678", "Si 0.424 0.174 0.281", "O 1.168 0.029 -1.124", "Si 1.785 -0.294 -2.609", "O -1.191 -0.054 0.271", "Si -2.427 -0.310 1.354", "N 0.424 -2.342 0.150", "Si -0.721 -2.962 -1.028", "O -0.464 3.074 -1.686", "O 0.472 1.923 0.353", "O -2.046 0.971 -2.372", "O -0.251 3.055 2.529", "H 2.089 -2.098 2.969", "H 2.282 0.121 3.932", "H 3.660 -0.507 2.031", "H 0.753 -0.019 -3.634", "H 2.192 -1.717 -2.668", "H 2.963 0.577 -2.823", "H -2.513 0.849 2.274", "H -3.668 -0.442 0.565", "H -2.159 -1.544 2.126", "H 0.230 -2.670 1.100", "H -0.438 -4.366 -1.419", "H -2.069 -2.887 -0.422", "H -0.662 -2.116 -2.242", "H 0.222 3.245 -2.351", "H 1.399 -2.580 -0.048", "H -1.048 2.368 -2.073", "H 0.113 2.447 -0.477", "H 0.185 2.385 1.222", "H -1.881 0.458 -1.560", "H -1.686 0.422 -3.086", "H 0.416 2.948 3.228", "H -1.051 2.629 2.879"], "the products' complex": ["Si 1.397 2.930 -1.082", "O 0.809 1.384 -1.067", "Si -0.492 0.435 -0.904", "O -1.644 0.821 -1.969", "Si -2.176 1.442 -3.401", "O -1.133 0.629 0.592", "Si -2.619 0.980 1.259", "N 2.373 -1.420 0.505", "Si 3.688 -0.203 0.122", "O 0.050 -1.085 -1.076", "O -1.243 -2.647 2.516", "O 0.603 -0.581 2.530", "O -1.455 -3.011 -0.165", "H 1.441 3.454 0.302", "H 2.759 2.884 -1.655", "H 0.516 3.783 -1.915", "H -1.093 2.234 -4.032", "H -3.345 2.308 -3.126", "H -2.571 0.327 -4.291", "H -3.048 2.332 0.834", "H -2.444 0.929 2.726", "H -3.611 -0.028 0.819", "H 1.604 -1.419 -0.206", "H 3.803 -0.165 -1.346", "H 3.230 1.069 0.703", "H 4.905 -0.714 0.779", "H -1.419 -2.908 0.823", "H 2.721 -2.386 0.572", "H -0.547 -1.840 -0.767", "H -0.912 -3.429 2.983", "H -0.548 -1.958 2.636", "H 0.840 -0.076 3.323", "H 1.882 -1.196 1.404", "H -2.388 -2.898 -0.403", "H 0.067 0.023 1.978"], "saddle 3": ["Si 1.643 1.262 2.475", "O 0.397 0.674 1.583", "Si -0.444 0.542 0.188", "O -1.536 1.691 -0.248", "Si -1.907 2.869 -1.339", "O -0.344 -0.885 -0.653", "Si -0.373 -1.357 -2.243", "N -1.912 -0.291 1.255", "Si -3.507 -0.450 0.427", "O 3.000 0.147 -1.090", "O 0.834 -2.737 1.157", "O 3.256 -1.556 0.812", "O 0.859 1.244 -0.847", "H 2.115 0.192 3.383", "H 2.756 1.710 1.604", "H 1.157 2.411 3.275", "H -2.210 2.259 -2.655", "H -0.772 3.814 -1.479", "H -3.097 3.587 -0.831", "H -1.031 -2.682 -2.296", "H 1.011 -1.464 -2.761", "H -1.136 -0.370 -3.040", "H -1.579 -1.202 1.592", "H -4.219 -1.596 1.032", "H -4.248 0.806 0.648", "H -3.264 -0.697 -1.006", "H -2.023 0.274 2.106", "H 3.029 -0.319 -1.943", "H 3.110 -0.561 -0.353", "H 0.756 -3.662 0.877", "H 0.324 -2.227 0.496", "H 3.936 -2.224 0.642", "H 2.411 -2.059 0.949", "H 1.962 0.668 -0.977", "H 1.046 2.190 -0.738"], "intermediate 2": ["Si -0.858 2.185 0.823", "O -0.457 0.586 0.829", "Si 0.529 -0.414 -0.051", "O 0.657 0.674 -1.408", "Si 1.984 1.396 -2.066", "O 2.144 -0.405 0.262", "Si 3.524 -0.358 1.138", "N 0.277 -1.716 1.490", "Si 0.251 -0.976 3.133", "O -1.619 0.880 -2.850", "O -0.131 -1.648 -0.975", "O -3.539 0.072 -1.475", "O -2.790 -2.161 -0.598", "H -1.438 2.486 2.152", "H 0.340 3.030 0.606", "H -1.863 2.473 -0.227", "H 2.712 2.221 -1.070", "H 2.921 0.397 -2.638", "H 1.497 2.277 -3.155", "H 4.663 -0.624 0.230", "H 3.682 0.976 1.765", "H 3.485 -1.395 2.201", "H -0.616 -2.199 1.337", "H -1.127 -0.537 3.415", "H 0.669 -2.018 4.098", "H 1.211 0.144 3.162", "H -0.774 0.848 -2.326", "H -1.734 1.808 -3.110", "H -2.722 0.446 -2.041", "H 0.981 -2.459 1.418", "H -0.133 -1.455 -1.925", "H -3.706 0.691 -0.742", "H -3.259 -0.854 -1.063", "H -2.952 -2.277 0.353", "H -1.807 -2.095 -0.694"], "saddle 4": ["Si -0.928 2.061 0.870", "O -0.335 0.542 0.635", "Si 0.645 -0.370 -0.288", "O 0.815 0.603 -1.655", "Si 2.107 1.418 -2.295", "O 2.193 -0.495 0.175", "Si 3.459 -0.334 1.210", "N 0.287 -1.910 1.637", "Si 0.107 -1.063 3.164", "O -1.620 1.093 -2.847", "O -0.054 -1.694 -0.992", "O -3.511 0.125 -1.501", "O -2.720 -2.013 -0.460", "H -0.639 2.461 2.266", "H -0.294 3.017 -0.068", "H -2.393 2.038 0.650", "H 2.746 2.269 -1.262", "H 3.108 0.467 -2.834", "H 1.579 2.266 -3.388", "H 4.705 -0.472 0.421", "H 3.415 0.996 1.860", "H 3.399 -1.396 2.242", "H -0.555 -2.428 1.376", "H -1.270 -0.531 3.236", "H 0.344 -1.955 4.330", "H 1.093 0.040 3.227", "H -0.731 0.940 -2.445", "H -1.706 2.056 -2.931", "H -2.708 0.544 -2.035", "H 1.058 -2.580 1.604", "H -0.045 -1.670 -1.963", "H -3.772 0.759 -0.809", "H -3.192 -0.763 -1.027", "H -2.841 -2.022 0.503", "H -1.742 -2.001 -0.604"]}, "run_times": ["search by a learned potential (OrbMol-v2) plus a model of solvation (35 atoms): 1,150 s on 32 vCPUs (AMD EPYC).", "convergence of saddles, with the descents to their ends, by B3LYP-D4 in C-PCM water, in PySCF, 4 runs (35 atoms): 1,023 to 1,520 s each on 16 vCPUs (AMD EPYC, Intel Xeon).", "relaxation of the lowest candidates by B3LYP-D4 in C-PCM water, in PySCF, 5 runs (35 atoms): 52 to 871 s each on 16 vCPUs (AMD EPYC, Intel Xeon).", "vibrations by B3LYP-D4 in C-PCM water, in PySCF, 8 runs (35 atoms): 1,176 to 1,620 s each on 32 vCPUs (AMD EPYC, Intel Xeon).", "search by a learned potential (OrbMol-v2) plus a model of solvation, 3 runs (13 to 22 atoms): 213 to 442 s each on 16 vCPUs (AMD EPYC).", "relaxation of the lowest candidates by B3LYP-D4 in C-PCM water, in PySCF, 2 runs (18 to 22 atoms): 299 to 395 s each on 8 vCPUs (AMD EPYC).", "vibrations by B3LYP-D4 in C-PCM water, in PySCF, 2 runs (18 to 22 atoms): 315 to 541 s each on 16 vCPUs (AMD EPYC).", "relaxation of the lowest candidates by B3LYP-D4 in C-PCM water, in PySCF, 3 runs (3 to 13 atoms): 17 to 107 s each on 4 vCPUs (AMD EPYC).", "vibrations by B3LYP-D4 in C-PCM water, in PySCF, 3 runs (3 to 13 atoms): 7 to 149 s each on 4 vCPUs (AMD EPYC, Intel Xeon).", "search by a learned potential (OrbMol-v2) plus a model of solvation, 2 runs (3 to 7 atoms): 10 to 22 s each on 4 vCPUs (AMD EPYC).", "def2-TZVPD single points in PySCF, in four functionals in SMD water, and in ωB97M-V also in C-PCM and a vacuum, 8 runs (35 atoms): 943 to 1,074 s each on 8 vCPUs (AMD EPYC, Intel Xeon).", "def2-TZVPD single points in PySCF, in four functionals in SMD water, and in ωB97M-V also in C-PCM and a vacuum, 5 runs (3 to 22 atoms): 18 to 565 s each on 4 vCPUs (AMD EPYC, Intel Xeon)."]}